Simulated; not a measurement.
{"formula": "Mn4Ge2CN", "space_group": "P-3m1", "property": "orbital make-up of the electronic states", "method": {"name": "r²SCAN, with Löwdin's projections of the states", "program": "our DFT code", "known_error": "In our tests on 61 crystals, our DFT code and VASP agreed within 0.05 eV on a centre and 1 point on a share nine times in ten, but another choice of orbitals often changes a share by 10 to 60% of itself, and typically moves a centre by 0.1 eV, or by 0.3 for an early metal's d and 0.7 for a metal's p."}, "notes": ["Our DFT code projects the states on free atoms' orbitals, made orthogonal by Löwdin's method, and our own script averages over energy, so counts and shares are approximate.", "A shell's centre is the mean energy of the middle 80% of its filled states, over all its element's atoms, and its marks are the means around their 10% and 90% points. Its count includes its share of the bonds, so a formally empty shell has one too.", "What a shell has below the lowest energy that is counted, as in the 2s bands of N, O and F, is left out, so its count can be short.", "Energies are from the Fermi level, and states are counted down to −12 eV, or −17 for Ge 4s. A shell may have gaps between its marks, so its centre is a mean and needn't be a level. Weight in a distant band can pull a mark far out, and the centre too.", "Densities of states are of both spins, and are converged to about 5%, except beside narrow peaks and in dips. Those at the Fermi level are averaged over about 0.1 eV, so beside a steep edge they take in its tail.", "The rest of the states lies in shells that aren't named, such as most elements' outer s, or in no orbital, as between the atoms. Most metals' empty p shells aren't projected on, so their neighbours' counts and shares take in part of that weight.", "The remaining notes are on the crystal's structure and ground state.", "r²SCAN can give a metal moments that are too large, or that the real one lacks, and can choose the wrong order.", "r²SCAN's large moments on Mn made several metals' volumes over 5% too large in our tests."], "caution": "The crystal's structure or ground state is in some doubt; see the notes after the results.", "values": {"filled_shells": {"Mn 3d": {"electrons_per_atom": 5.5, "centre_eV": -3.16, "lower_mark_eV": -5.8, "upper_mark_eV": -0.9}, "Ge 4s": {"electrons_per_atom": 1.6, "centre_eV": -8.98, "lower_mark_eV": -11.9, "upper_mark_eV": -3.4}, "Ge 4p": {"electrons_per_atom": 2.9, "centre_eV": -3.95, "lower_mark_eV": -8.5, "upper_mark_eV": -1.0}, "C 2p": {"electrons_per_atom": 3.5, "centre_eV": -4.53, "lower_mark_eV": -6.4, "upper_mark_eV": -1.5}, "N 2p": {"electrons_per_atom": 4.4, "centre_eV": -5.39, "lower_mark_eV": -7.2, "upper_mark_eV": -1.8}}, "states_at_the_fermi_level_per_eV_per_atom": 0.39, "mean_states_per_eV_per_atom_in_ranges_from_the_fermi_level": {"−1.5 to 0 eV": 0.5, "−0.3 to 0 eV": 0.37, "0 to 0.3 eV": 0.35, "0 to 1.5 eV": 0.51}, "shares_at_the_fermi_level_percent": {"Mn 3d": 66, "Ge 4p": 12, "N 2p": 8, "C 2p": 5, "Ge 4s": 2, "the rest": 6}, "states_at_the_fermi_level_per_eV_per_atom_of_its_element": {"Mn 3d": 0.51, "Ge 4s": 0.037, "Ge 4p": 0.19, "C 2p": 0.16, "N 2p": 0.26}}, "structure": {"cell": {"a": 2.998, "c": 12.418}, "sites": [["Mn", "2d", "1/3", "2/3", 0.087], ["Mn", "2d", "1/3", "2/3", 0.4088], ["Ge", "2d", "1/3", "2/3", 0.7542], ["C", "1a", 0, 0, 0], ["N", "1b", 0, 0, 0.5]], "relaxed_in": "r²SCAN", "starting_structure": "a calculated one from the Open Quantum Materials Database"}, "ground_state": {"method": "r²SCAN", "program": "our DFT code", "energy_above_hull_meV_per_atom": 103, "magnetic_order": "antiferromagnetic"}, "notes_on_the_results": {"notes": ["Within 1.5 eV of the Fermi level the density of states, per eV and atom and averaged over about 0.1 eV, is highest (0.79) at the upper end of that range. Within 1.5 eV of the Fermi level it is lowest (0.30) at +0.30 eV.", "The remaining notes are on the crystal's structure and ground state.", "In its magnetic order, a distortion strains the crystal by up to 0.4% and shifts atoms by up to 0.08 Å, which is averaged out in the structure that is given."]}, "run_times": {"this_property": ["Our DFT code, r²SCAN single point with density of states (16 atoms, 252 k-points, 1,716-point k-mesh for the density of states, spin-polarised): 2.1 min on 16 vCPUs (AMD EPYC)."]}}